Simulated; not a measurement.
{"formula": "ZrAg", "space_group": "P4/nmm", "property": "relaxed structure and ground state", "method": {"name": "PBEsol", "program": "dft", "in_general": "The crystal is relaxed with density functional theory in a plane-wave PAW code, using PBEsol, a GGA functional, with spin. DFT starts from a learned potential's guess (PET-MAD or PET-OMat) where that lies near the starting structure, and from the starting structure too where the guess goes far. A few collinear magnetic orders are tried wherever a moment survives, and the relaxation keeps the starting symmetry unless such an order lowers it. All this is at 0 K, for perfectly ordered crystals, without zero-point energy, spin–orbit coupling, a Hubbard U or long-range dispersion forces."}, "values": {"volume_Å3_per_atom": 19.37, "density_g_per_cm3": 8.53, "formation_energy_eV_per_atom": -0.156, "band_gap_eV": 0.0, "magnetic_order": "none"}, "structure": {"origin_choice": 2, "cell": {"a": 3.446, "c": 6.524}, "sites": [["Zr", "2c", 0.25, 0.25, 0.1445], ["Ag", "2c", 0.25, 0.25, 0.6134]], "relaxed_in": "PBEsol", "starting_structure": "a measured one from the Crystallography Open Database", "before_relaxation": {"space_group": "P4/nmm", "origin_choice": 2, "cell": {"a": 3.468, "c": 6.603}, "sites": [["Zr", "2c", 0.25, 0.25, 0.145], ["Ag", "2c", 0.25, 0.25, 0.605]]}}, "measured": ["Measured at an unlisted temperature: a = 3.468 Å and c = 6.603 Å (Acta Chemica Scandinavica, 1952; COD 1509569). The relaxed volume is 2.5% smaller. In the measured cell, the relaxed fractional coordinates put every atom within 0.06 Å of its measured place."], "notes_on_the_results": {"notes": ["Relaxed ZrAg: space group P4/nmm, 4 atoms in the primitive cell, 19.37 Å³ per atom, 8.53 g/cm³", "Neighbours: Zr has 6 Ag (4 at 2.90, 1 at 3.06 and 1 at 3.46 Å) and 8 Zr (4 at 3.08 and 4 at 3.45 Å). Ag has 4 Ag at 2.85 Å and 6 Zr (4 at 2.90, 1 at 3.06 and 1 at 3.46 Å) [4 more Ag at 3.45 Å].", "Formation energy: −0.156 eV per atom, from hcp Zr (space group P6_3/mmc) and fcc Ag (space group Fm-3m).", "Magnetism: no moments. No lower state came from starting with parallel spins.", "Band gap (PBEsol): none, so it is a metal. The density of states at the Fermi level, averaged over about 0.1 eV, is 0.56 per eV per atom."]}, "run_times": {"this_calculation": ["PBEsol single point, 4 runs (4 atoms): from 5 s (128 k-points, spin-polarised) to 5 s (392 k-points, spin-polarised, light settings) on 4 vCPUs (AMD EPYC), summing to 20 s.", "PBEsol relaxation, 2 runs (4 atoms): 8 s (486 k-points, 8 steps) and 23 s (2,700 k-points, 5 steps) on 4 vCPUs (AMD EPYC).", "PBEsol single point with band energies (4 atoms, 576 k-points, bands at 256 k-points): 7 s on 4 vCPUs (AMD EPYC).", "Together these used 3.9 vCPU-minutes."]}}